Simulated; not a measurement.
{"formula": "BaIn2P2", "space_group": "P6_3/mmc", "property": "lattice thermal conductivity", "of": {"temperature_K": 600}, "method": {"name": "the phonons' Boltzmann equation with three-phonon, four-phonon and isotope scattering, and wave-like tunnelling between branches, on forces from r²SCAN+rVV10", "program": "The DFT code, phono3py 4.13 and FourPhonon 1.3, with our own scripts for the force constants", "known_error": "In our test of r²SCAN near 300 K on 44 crystals that are bonded in three dimensions, it lay typically 13% above single crystals' measured values and 50% above polycrystals', and one in ten was off by a factor of 2."}, "notes": ["The crystal is taken as perfectly ordered, and any mixing of its elements on one kind of site, as in a solid solution, would usually lower the conductivity, and greatly if their masses differ widely.", "The conductivity is a mean over directions, for the perfect lattice as it is at 0 K, whether or not that survives to this temperature.", "The force constants were fitted to the forces in 68 randomly displaced supercells, with Born charges found by perturbation theory with r²SCAN.", "The strongest bonds set the cubic forces' share, which says little of a loosely held atom.", "The carriers' medians are weighted by the heat that each mode carries, and that of the free path needn't be the product of the other two. These medians follow whichever modes still carry the heat, so more scattering can raise them.", "Branches are counted from the lowest at each wavevector.", "The phonons' mesh has 867 wavevectors, and a listed mode's share of the heat is that of all its equivalent wavevectors together. The modes nearest Γ also stand for the longer waves that the mesh misses, so their shares, and those of the lowest frequencies, depend on the mesh.", "Tunnelling between branches is in the conductivity, and is left out of the shares of the heat and of the medians.", "Wavevectors q are in the reciprocal axes of the conventional cell."], "caution": "Some of these results are doubtful; see the notes after them.", "values": {"conductivity_W_per_m_K": 3.4, "conductivity_by_axis_W_per_m_K": {"a": 3.9, "b": 3.9, "c": 2.5}, "isotopically_pure_conductivity_W_per_m_K": 3.4, "conductivity_in_100_nm_grains_W_per_m_K": 2.2, "conductivity_by_axis_within_one_100_nm_grain_W_per_m_K": {"a": 2.6, "b": 2.6, "c": 1.6}, "frequency_below_which_heat_is_carried_in_100_nm_grains_cm-1": {"50%": 61, "90%": 112}, "percent_of_heat_by_the_lowest_three_branches_in_100_nm_grains": 41, "lattice_thermal_diffusivity_mm2_per_s": 2.3, "isochoric_heat_capacity_MJ_per_m3_K": 1.47, "heat_carriers": {"median_free_path_nm": 27, "median_speed_km_per_s": 2.2, "median_lifetime_ps": 14, "percent_of_heat_capacity_that_carries_half_the_heat": 1.2}, "frequency_below_which_heat_is_carried_cm-1": {"50%": 47, "90%": 105}, "percent_of_heat_by_frequency_cm-1": {"0 to 20": 10, "20 to 40": 33, "40 to 60": 20, "60 to 80": 17, "80 to 100": 7, "100 to 120": 8, "over 120": 4}, "percent_of_heat_by_branch": {"1": 16, "2": 19, "3": 16, "4": 9, "5": 14, "6": 2, "7 to 30": 24}, "modes_that_carry_the_most_heat": [{"branch": 3, "at": "q = (1/17, 0, 0)", "equivalent_wavevectors": 6, "frequency_cm-1": 24, "speed_km_per_s": 4.3, "lifetime_ps": 65, "percent_of_heat": 6.4}, {"branch": 2, "at": "q = (1/17, 0, 0)", "equivalent_wavevectors": 6, "frequency_cm-1": 14, "speed_km_per_s": 2.5, "lifetime_ps": 150, "percent_of_heat": 4.7}, {"branch": 5, "at": "q = (1/17, 0, 1/3)", "equivalent_wavevectors": 12, "frequency_cm-1": 35, "speed_km_per_s": 4.0, "lifetime_ps": 23, "percent_of_heat": 3.9}, {"branch": 2, "at": "q = (1/17, 0, 1/3)", "equivalent_wavevectors": 12, "frequency_cm-1": 22, "speed_km_per_s": 2.5, "lifetime_ps": 59, "percent_of_heat": 3.9}, {"branch": 1, "at": "q = (1/17, 0, 0)", "equivalent_wavevectors": 6, "frequency_cm-1": 13, "speed_km_per_s": 2.4, "lifetime_ps": 110, "percent_of_heat": 3.5}, {"branch": 1, "at": "q = (1/17, 0, 1/3)", "equivalent_wavevectors": 12, "frequency_cm-1": 20, "speed_km_per_s": 2.4, "lifetime_ps": 46, "percent_of_heat": 2.7}, {"branch": 5, "at": "q = (1/17, 1/17, 1/3)", "equivalent_wavevectors": 12, "frequency_cm-1": 47, "speed_km_per_s": 3.7, "lifetime_ps": 21, "percent_of_heat": 2.3}, {"branch": 3, "at": "q = (1/17, 1/17, 0)", "equivalent_wavevectors": 6, "frequency_cm-1": 40, "speed_km_per_s": 3.8, "lifetime_ps": 36, "percent_of_heat": 2.2}], "heat_capacity_weighted_anharmonic_linewidth_percent_of_frequency": 2.7, "cubic_forces_at_classical_thermal_displacements_percent_of_harmonic": 26, "four_phonon_percent_of_heat_carrying_phonons_scattering": 15, "tunnelling_percent_of_conductivity": 3}, "structure": {"cell": {"a": 4.177, "c": 18.349}, "sites": [["Ba", "2a", 0, 0, 0], ["In", "4f", "1/3", "2/3", 0.1743], ["P", "4f", "1/3", "2/3", 0.6148]], "relaxed_in": "r²SCAN+rVV10", "starting_structure": "a guess, made by putting other elements into another crystal's structure, and relaxing or resizing it with learned potentials"}, "ground_state": {"method": "r²SCAN+rVV10", "program": "dft", "energy_above_hull_meV_per_atom": 6, "magnetic_order": "none"}, "notes_on_the_results": {"notes": ["The conductivity would be 21% higher without four-phonon scattering, and 2% lower in the relaxation-time approximation.", "Our own correction for the longest sound waves, which phono3py's mesh samples poorly, gives 12% of the conductivity.", "The grains' walls are taken to scatter every phonon. The conductivity in grains includes 0.11 W/(m K) of tunnelling, which was calculated again with the walls' scattering added to the modes' widths. The values by axis within one grain include tunnelling.", "Tunnelling isn't calculated again for the mean values without four-phonon scattering and with one isotope of each element, but is held at 0.11 W/(m K).", "By the fitted force constants, the lowest optical mode at Γ is 33 cm⁻¹, moving the atoms mostly perpendicular to c, with 51% of its kinetic energy on In, 37% on Ba and 12% on P; and the lowest mode of the waves that double the cell, at A, is 22 cm⁻¹, moving the atoms mostly perpendicular to c, with 53% of its kinetic energy on In, 33% on Ba and 14% on P. Under 40 cm⁻¹ the fit can be off by tens of cm⁻¹, and can hide a weak instability. A mode can be low because its atoms are heavy, so these shares needn't show which atom is held most loosely.", "A separate calculation of its harmonic spectrum, by frozen waves, found no imaginary mode at its own wavevectors.", "The remaining notes are on the crystal's structure and ground state.", "The crystal lies 6 meV per atom above another structure of this formula, a measured one (COD 2017325) in space group P2_1/m.", "At its size, the gap in r²SCAN+rVV10 is typically 20 to 40% too narrow, by our tests, and can be under half the real one."]}, "run_times": {"this_property": ["Drawing of randomly displaced supercells: 1 s on 4 vCPUs (AMD EPYC).", "r²SCAN+rVV10 single point, 72 runs: from 6 s (40 atoms, 6 k-points) to 33 s (50 atoms, 24 k-points) on 16 vCPUs (AMD EPYC), summing to 12 min.", "r²SCAN DFPT permittivity and Born charges with their ground state (10 atoms, 162 k-points, further k-points of its own for the field's response): 36 s on 16 vCPUs (AMD EPYC).", "phono3py and FourPhonon, phonon Boltzmann transport with three-phonon scattering and randomly sampled four-phonon processes, after a fit of force constants to given forces (10 atoms, 867 three-phonon q-points): 2.0 min on 16 vCPUs (AMD EPYC).", "Together these used 4.0 vCPU-hours."]}}